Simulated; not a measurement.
{"formula": "CoPt6Ge", "space_group": "Fmmm", "property": "orbital make-up of the electronic states", "method": {"name": "r²SCAN, with Löwdin's projections of the states", "program": "our DFT code", "known_error": "In our tests on 61 crystals, our DFT code and VASP agreed within 0.05 eV on a centre and 1 point on a share nine times in ten, but another choice of orbitals often changes a share by 10 to 60% of itself, and typically moves a centre by 0.1 eV, or by 0.3 for an early metal's d and 0.7 for a metal's p."}, "notes": ["Our DFT code projects the states on free atoms' orbitals, made orthogonal by Löwdin's method, and our own script averages over energy, so counts and shares are approximate.", "A shell's centre is the mean energy of the middle 80% of its filled states, over all its element's atoms, and its marks are the means around their 10% and 90% points. Its count includes its share of the bonds, so a formally empty shell has one too.", "Energies are from the Fermi level, and states are counted down to −12 eV, or −17 for Ge 4s and Ge 4p. A shell may have gaps between its marks, so its centre is a mean and needn't be a level. Weight in a distant band can pull a mark far out, and the centre too.", "Densities of states are of both spins, and are converged to about 5%, except beside narrow peaks and in dips. Those at the Fermi level are averaged over about 0.1 eV, so beside a steep edge they take in its tail.", "The rest of the states lies in shells that aren't named, such as most elements' outer s, or in no orbital, as between the atoms. Most metals' empty p shells aren't projected on, so their neighbours' counts and shares take in part of that weight.", "These states are calculated without spin–orbit coupling, which would split Pt 5d.", "The remaining notes are on the crystal's structure and ground state.", "r²SCAN puts the magnetic metals Cr, Fe and Co too low in energy beside many of their compounds, so one that has been made can seem unstable, most of all where that element is among its competing phases.", "r²SCAN can give a metal moments that are too large, or that the real one lacks, and can choose the wrong order."], "values": {"filled_shells": {"Co 3d": {"electrons_per_atom": 7.6, "centre_eV": -2.41, "lower_mark_eV": -4.9, "upper_mark_eV": -0.6}, "Pt 5d": {"electrons_per_atom": 9.0, "centre_eV": -3.36, "lower_mark_eV": -6.0, "upper_mark_eV": -0.8}, "Ge 4s": {"electrons_per_atom": 1.4, "centre_eV": -9.81, "lower_mark_eV": -11.4, "upper_mark_eV": -2.6}, "Ge 4p": {"electrons_per_atom": 2.8, "centre_eV": -5.25, "lower_mark_eV": -7.7, "upper_mark_eV": -1.5}}, "states_at_the_fermi_level_per_eV_per_atom": 0.67, "mean_states_per_eV_per_atom_in_ranges_from_the_fermi_level": {"−1.5 to 0 eV": 1.24, "−0.3 to 0 eV": 0.84, "0 to 0.3 eV": 0.46, "0 to 1.5 eV": 0.52}, "shares_at_the_fermi_level_percent": {"Pt 5d": 78, "Co 3d": 8, "Ge 4p": 2, "Ge 4s": 2, "the rest": 9}, "states_at_the_fermi_level_per_eV_per_atom_of_its_element": {"Co 3d": 0.44, "Pt 5d": 0.69, "Ge 4s": 0.099, "Ge 4p": 0.12}}, "structure": {"cell": {"a": 5.462, "b": 7.179, "c": 12.111}, "sites": [["Co", "4a", 0, 0, 0], ["Pt", "8i", 0, 0, 0.2474], ["Pt", "16j", 0.25, 0.25, 0.1154], ["Ge", "4b", 0, 0, 0.5]], "relaxed_in": "r²SCAN", "starting_structure": "a calculated one from the Alexandria database"}, "ground_state": {"method": "r²SCAN", "program": "our DFT code", "energy_above_hull_meV_per_atom": 112, "magnetic_order": "antiferromagnetic"}, "notes_on_the_results": {"notes": ["Within 1.5 eV of the Fermi level the density of states, per eV and atom and averaged over about 0.1 eV, is highest (1.54) at −0.60 eV. Within 1.5 eV of the Fermi level it is lowest (0.37) at +1.40 eV."]}, "run_times": {"this_property": ["Our DFT code, r²SCAN single point with density of states (16 atoms, 252 k-points, 1,452-point k-mesh for the density of states, spin-polarised): 91 s on 16 vCPUs (Intel Xeon)."]}}